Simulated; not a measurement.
{"formula": "YCoTeO6", "space_group": "P-31c", "property": "lattice thermal conductivity", "of": {"temperature_K": 300}, "method": {"name": "the phonons' Boltzmann equation with three-phonon, four-phonon and isotope scattering, and wave-like tunnelling between branches, on forces from r²SCAN+U", "program": "The DFT code, phono3py 4.13 and FourPhonon 1.3, with our own scripts for the force constants", "known_error": "In our test of r²SCAN near 300 K on 44 crystals that are bonded in three dimensions, it lay typically 13% above single crystals' measured values and 50% above polycrystals', and one in ten was off by a factor of 2."}, "notes": ["The conductivity is a mean over directions, for the perfect lattice as it is at 0 K, whether or not that survives to this temperature.", "The force constants were fitted to the forces in 78 randomly displaced supercells, with Born charges found by perturbation theory with r²SCAN+U.", "The strongest bonds set the cubic forces' share, which says little of a loosely held atom.", "The carriers' medians are weighted by the heat that each mode carries, and that of the free path needn't be the product of the other two. These medians follow whichever modes still carry the heat, so more scattering can raise them.", "Branches are counted from the lowest at each wavevector.", "The phonons' mesh has 405 wavevectors, and a listed mode's share of the heat is that of all its equivalent wavevectors together. The modes nearest Γ also stand for the longer waves that the mesh misses, so their shares, and those of the lowest frequencies, depend on the mesh.", "Tunnelling between branches is in the conductivity, and is left out of the shares of the heat and of the medians.", "The crystal is taken as perfectly ordered, and any mixing of its elements on one kind of site, as in a solid solution, would usually lower the conductivity, and greatly if their masses differ widely.", "Wavevectors q are in the reciprocal axes of the conventional cell.", "The values leave out spin–orbit coupling.", "The remaining notes are on the crystal's structure and ground state.", "In a compound of low-spin Fe, Co or Ni without moments, the gap in r²SCAN+U can be too wide as well as too narrow."], "values": {"conductivity_W_per_m_K": 14, "conductivity_by_axis_W_per_m_K": {"a": 16, "b": 16, "c": 11}, "isotopically_pure_conductivity_W_per_m_K": 14, "conductivity_in_100_nm_grains_W_per_m_K": 8.5, "conductivity_by_axis_within_one_100_nm_grain_W_per_m_K": {"a": 9.4, "b": 9.4, "c": 6.5}, "frequency_below_which_heat_is_carried_in_100_nm_grains_cm-1": {"50%": 104, "90%": 258}, "percent_of_heat_by_the_lowest_three_branches_in_100_nm_grains": 50, "lattice_thermal_diffusivity_mm2_per_s": 5.7, "isochoric_heat_capacity_MJ_per_m3_K": 2.5, "heat_carriers": {"median_free_path_nm": 50, "median_speed_km_per_s": 3.4, "median_lifetime_ps": 14, "percent_of_heat_capacity_that_carries_half_the_heat": 1.3}, "frequency_below_which_heat_is_carried_cm-1": {"50%": 81, "90%": 204}, "percent_of_heat_by_frequency_cm-1": {"0 to 50": 17, "50 to 100": 45, "100 to 150": 22, "150 to 200": 5, "200 to 250": 4, "250 to 300": 2, "over 300": 4}, "percent_of_heat_by_branch": {"1": 19, "2": 18, "3": 27, "4": 8, "5": 9, "6": 3, "7 to 54": 16}, "modes_that_carry_the_most_heat": [{"branch": 3, "at": "q = (1/9, 0, 0)", "equivalent_wavevectors": 6, "frequency_cm-1": 63, "speed_km_per_s": 7.2, "lifetime_ps": 53, "percent_of_heat": 10.8}, {"branch": 1, "at": "q = (1/9, 0, 1/5)", "equivalent_wavevectors": 12, "frequency_cm-1": 38, "speed_km_per_s": 3.5, "lifetime_ps": 69, "percent_of_heat": 5.4}, {"branch": 3, "at": "q = (1/9, 0, 1/5)", "equivalent_wavevectors": 12, "frequency_cm-1": 75, "speed_km_per_s": 6.7, "lifetime_ps": 19, "percent_of_heat": 5.2}, {"branch": 3, "at": "q = (0, 0, 1/5)", "equivalent_wavevectors": 2, "frequency_cm-1": 41, "speed_km_per_s": 5.9, "lifetime_ps": 95, "percent_of_heat": 3.6}, {"branch": 2, "at": "q = (1/9, 0, 1/5)", "equivalent_wavevectors": 12, "frequency_cm-1": 41, "speed_km_per_s": 4.0, "lifetime_ps": 29, "percent_of_heat": 3.0}, {"branch": 2, "at": "q = (1/9, 0, 0)", "equivalent_wavevectors": 6, "frequency_cm-1": 38, "speed_km_per_s": 4.3, "lifetime_ps": 29, "percent_of_heat": 2.2}, {"branch": 1, "at": "q = (1/9, 0, 0)", "equivalent_wavevectors": 6, "frequency_cm-1": 29, "speed_km_per_s": 3.2, "lifetime_ps": 53, "percent_of_heat": 2.1}, {"branch": 5, "at": "q = (1/9, 0, 2/5)", "equivalent_wavevectors": 12, "frequency_cm-1": 99, "speed_km_per_s": 5.4, "lifetime_ps": 13, "percent_of_heat": 1.9}], "heat_capacity_weighted_anharmonic_linewidth_percent_of_frequency": 0.71, "cubic_forces_at_classical_thermal_displacements_percent_of_harmonic": 12, "four_phonon_percent_of_heat_carrying_phonons_scattering": 3, "tunnelling_percent_of_conductivity": 2}, "structure": {"cell": {"a": 5.005, "c": 9.824}, "sites": [["Y", "2b", 0, 0, 0], ["Co", "2c", "1/3", "2/3", 0.25], ["Te", "2d", "2/3", "1/3", 0.25], ["O", "12i", 0.0021, 0.3646, 0.1418]], "relaxed_in": "r²SCAN+U (U = 2.3 eV on Co)", "starting_structure": "a guess, made by putting other elements into another crystal's structure, and relaxing or resizing it with learned potentials"}, "ground_state": {"method": "r²SCAN+U", "program": "dft", "energy_above_hull_meV_per_atom": 0, "magnetic_order": "none"}, "notes_on_the_results": {"notes": ["The conductivity would be 3% higher without four-phonon scattering, and 1% higher in the relaxation-time approximation.", "Our own correction for the longest sound waves, which phono3py's mesh samples poorly, gives 14% of the conductivity.", "The grains' walls are taken to scatter every phonon. The conductivity in grains includes 0.28 W/(m K) of tunnelling, which was calculated again with the walls' scattering added to the modes' widths. The values by axis within one grain include tunnelling.", "By the fitted force constants, the lowest optical mode at Γ is 102 cm⁻¹, moving the atoms mostly perpendicular to c, with 47% of its kinetic energy on Te, 32% on O and 21% on Co; and the lowest mode of the waves that double the cell, at A, is 63 cm⁻¹, moving the atoms mostly perpendicular to c, with 36% of its kinetic energy on Te, 26% on O, 21% on Y and 16% on Co. A mode can be low because its atoms are heavy, so these shares needn't show which atom is held most loosely.", "A separate calculation of its harmonic spectrum, by frozen waves, found no imaginary mode at its own wavevectors."]}, "run_times": {"this_property": ["Drawing of randomly displaced supercells: 2 s on 4 vCPUs (AMD EPYC).", "r²SCAN+U single point, 76 runs: from 7 s (54 atoms, 2×2×2 k-mesh) to 35 s (90 atoms, 6 k-points) on 16 vCPUs, summing to 18 min.", "r²SCAN+U single point, 6 runs (54 atoms, 6 k-points): 19 to 22 s each on 4 vCPUs (AMD EPYC), summing to 2.1 min.", "r²SCAN+U DFPT permittivity and Born charges with their ground state (18 atoms, 48 k-points, further k-points of its own for the field's response): 17 s on 16 vCPUs (AMD EPYC).", "phono3py and FourPhonon, phonon Boltzmann transport with three-phonon scattering and randomly sampled four-phonon processes, after a fit of force constants to given forces (18 atoms, 405 three-phonon q-points): 3.3 min on 16 vCPUs (AMD EPYC).", "Together these used 5.9 vCPU-hours."]}}